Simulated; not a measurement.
{"formula": "FeTa4S8", "space_group": "P6_3/mmc", "property": "a calculation that gave no result", "of": {"calculation": "small strains"}, "method": {"name": "small strains, for the crystal as relaxed in r²SCAN", "program": "The DFT code for the ground state"}, "notes": ["The remaining notes are on the crystal's structure and ground state.", "Without a U, r²SCAN can turn an insulating sulfide or selenide with moments into a metal, as r²SCAN did GaV₄S₈ in our tests, though most such metals had no gap in HSE06 either.", "r²SCAN can give a metal moments that are too large, or that the real one lacks, and can choose the wrong order."], "caution": "The crystal's structure or ground state is in some doubt; see the notes after the results.", "structure": {"cell": {"a": 6.66, "c": 12.291}, "sites": [["Fe", "2a", 0, 0, 0], ["Ta", "2b", 0, 0, 0.25], ["Ta", "6h", 0.4936, 0.9872, 0.25], ["S", "4f", "1/3", "2/3", 0.1201], ["S", "12k", 0.1675, 0.335, 0.6239]], "relaxed_in": "r²SCAN", "starting_structure": "a calculated one from the Materials Project"}, "ground_state": {"method": "r²SCAN", "program": "dft", "energy_above_hull_meV_per_atom": 0, "magnetic_order": "ferromagnetic"}, "notes_on_the_results": {"notes": ["A strained cell's electrons did not reach self-consistency.", "The remaining notes are on the crystal's structure and ground state.", "A distortion to a lower symmetry shifts atoms by up to 0.03 Å, which is averaged out in the structure that is given."]}, "run_times": {"this_calculation": ["r²SCAN relaxation in a fixed cell for the elastic constants, with its SCF unconverged, 5 runs (26 atoms, 500 k-points, spin-polarised): from 11 min to 48 min (1 step) on 16 vCPUs (AMD EPYC), summing to 2.3 h.", "r²SCAN relaxation in a fixed cell for the elastic constants, 5 runs (26 atoms, 500 k-points, spin-polarised): from 16 min (6 steps) to 38 min (5 steps) on 16 vCPUs (AMD EPYC), summing to 2.0 h.", "Together these used 67 vCPU-hours."]}}